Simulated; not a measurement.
{"material": "PtTe₂ on Ge(110)", "family": "metallic compounds on silicon and germanium", "design": {"semiconductor": "Ge", "face": "(110)", "contact": "PtTe2"}, "name": "PtTe₂ on Ge(110)", "semiconductor": "Ge", "semiconductor_face": "(110)", "contact": "PtTe2", "contact_structure": "relaxed from COD 1537197", "contact_space_group": "P-3m1", "spin": "none, so any magnetic order is left out", "terminating_element": null, "segregated_element": null, "method": "Periodic cells of alternating semiconductor and contact, each with two interfaces and its own orientation of the contact, which takes the strain. The learned potential PET-MAD chose each cell's endings and arrangement. Our DFT code then relaxed all but the semiconductor's middle in r²SCAN (PAW, 480 eV). A barrier joins r²SCAN's Fermi level to the bulk's HSE06 band edges through the electrostatic potential in that middle, with spin–orbit coupling in the valence edge. It and the interface energy are means of the cell's two interfaces. The interface energy is against the bulk semiconductor and the strained contact, whose strain energy is the learned potential's, at the chemical potentials given, which are in the middle of any range that is left free, and against the pure element for any added atoms. That with no reservoir has each cell at the potentials that favour it least, of those that the two crystals allow. A relaxation has settled once its forces are under 0.12 eV/Å and the next step promises under 0.03 eV, or once they are under 0.35 eV/Å and two steps have gained under 0.03 eV.", "check_against_measurements": {"summary": "This method failed its comparison with measurements on such contacts. Against published barriers of 12 compound contacts on Si and Ge, half of them sputtered nitrides and most with one reading, it was 0.30 eV off (root mean square). The difference between two contacts was 0.36 eV off, which is worse than the 0.26 eV of predicting none, and had the right sign in only 7 of 18 pairs that differ by 0.2 eV or more. Three of the nitrides, including the worst miss, had an amorphous layer at the interface, which the calculation lacks, but it fails without them too. SiGe and interface energies are unchecked. So these values are this method's, and aren't known to be a real contact's.", "properties": {}}, "known_limit": "In the comparison with measurements, six of the seven contacts on Ge whose electron barriers were calculated under 0.35 eV measure 0.49 to 0.60 eV. So a low calculated electron barrier on Ge, or a high one for holes, is probably not a real contact's.", "notes": ["every interface is clean and at 0 K; the search lets the outer 3 to 4 Å of each crystal mix, which for a reactive metal can take up most or all of the contact, as that may be only 11 Å thick", "the search is short and can miss the lowest arrangement, and the barriers have no image lowering or band bending", "the k-mesh is shifted to leave out the zone's centre, so states at a band's very edge aren't sampled; a negative barrier means that the Fermi level lies in the band, and its size is rough", "VASP supplied the band edges' small steps from the k-mesh to the true extrema, and the spin–orbit shift"], "caution": "Some of these results are doubtful; see the notes after them.", "electron_barrier_eV": 0.52, "hole_barrier_eV": 0.14, "hse06_band_gap_eV": 0.65, "interface_energy_J_per_m2": 0.57, "interface_energy_with_no_reservoir_J_per_m2": 0.66, "values_are": "means over the cells", "cells_without_a_result": 0, "barrier_standard_error_eV": 0.1, "barrier_standard_error_is": "from the 0.14 eV by which such a contact's cells usually scatter", "chemical_potentials_against_the_elements_eV": {"Ge": 0.0, "Pt": -0.64, "Te": -0.32}, "cells": [{"contact_face": "(10-10)", "contact_strains_percent": [3.0, -0.8], "area_angstrom2": 45.6, "formula": "Ge52Pt8Te16", "electron_barrier_eV": 0.44, "hole_barrier_eV": 0.21, "interface_energy_J_per_m2": 0.46, "k_mesh": [4, 4, 1], "largest_force_eV_per_angstrom": 0.07, "relaxation_settled": true, "thickest_mixed_layer_angstrom": 0.0, "contact_atoms": 24, "contact_atoms_over_3.6_angstrom_from_the_semiconductors": 16, "structure_from_the_learned_potential": {"lattice_angstrom": [[4.013, 5.676, 0.0], [-4.013, 5.676, 0.0], [-0.024, -3.675, 39.944]], "species": ["Te", "Te", "Pt", "Pt", "Te", "Te", "Ge", "Ge", "Ge", "Ge", "Ge", "Ge", "Ge", "Ge", "Ge", "Ge", "Ge", "Ge", "Ge", "Ge", "Ge", "Ge", "Ge", "Ge", "Ge", "Ge", "Ge", "Ge", "Ge", "Ge", "Ge", "Ge", "Ge", "Ge", "Ge", "Ge", "Ge", "Ge", "Ge", "Ge", "Ge", "Ge", "Ge", "Ge", "Ge", "Ge", "Ge", "Ge", "Ge", "Ge", "Ge", "Ge", "Ge", "Ge", "Ge", "Ge", "Ge", "Ge", "Te", "Te", "Pt", "Pt", "Te", "Te", "Te", "Te", "Pt", "Pt", "Te", "Te", "Te", "Te", "Pt", "Pt", "Te", "Te"], "cartesian_positions_angstrom": [[-2.001, 4.036, -15.851], [2.012, 4.037, -15.851], [0.004, 5.392, -14.6], [0.004, 11.068, -14.6], [-2.002, 7.009, -13.918], [2.012, 7.009, -13.919], [0.002, 9.984, -12.306], [0.002, 4.308, -12.307], [2.008, 2.927, -11.847], [-2.005, 2.927, -11.847], [0.003, -0.014, -10.161], [0.003, 5.661, -10.161], [-2.003, 7.078, -9.957], [2.01, 7.078, -9.957], [0.001, 9.96, -8.08], [0.001, 4.285, -8.08], [-2.006, 2.857, -7.997], [2.007, 2.857, -7.997], [-2.007, 7.095, -6.02], [2.007, 7.095, -6.02], [-4.013, 5.676, -6.02], [0.0, 5.676, -6.02], [0.0, 9.932, -4.013], [0.0, 4.257, -4.013], [-2.007, 8.514, -4.013], [-2.007, 2.838, -4.013], [-2.007, 7.095, -2.007], [2.007, 7.095, -2.007], [-4.013, 5.676, -2.007], [0.0, 5.676, -2.007], [0.0, 9.932, 0.0], [0.0, 4.257, 0.0], [-2.007, 8.514, 0.0], [-2.007, 2.838, 0.0], [-2.007, 7.095, 2.007], [2.007, 7.095, 2.007], [-4.013, 5.676, 2.007], [0.0, 5.676, 2.007], [0.0, 9.932, 4.013], [0.0, 4.257, 4.013], [-2.007, 8.514, 4.013], [-2.007, 2.838, 4.013], [-2.007, 7.095, 6.02], [2.007, 7.095, 6.02], [-4.013, 5.676, 6.02], [0.0, 5.676, 6.02], [-0.001, 4.238, 7.996], [-0.0, 9.914, 7.996], [-2.008, 8.487, 8.079], [2.006, 8.487, 8.079], [-0.002, 11.369, 9.954], [-0.002, 5.693, 9.954], [2.005, 7.11, 10.16], [-2.009, 7.11, 10.16], [-0.0, 9.843, 11.842], [-0.0, 4.168, 11.844], [-2.008, 8.464, 12.306], [2.005, 8.464, 12.306], [-0.007, 5.754, 13.924], [4.006, 5.753, 13.922], [-2.015, 7.374, 14.597], [2.0, 7.374, 14.597], [-0.006, 3.051, 15.851], [-0.006, 8.725, 15.85], [-2.015, 5.996, 17.05], [1.998, 5.996, 17.05], [-0.01, 7.349, 18.203], [-0.01, 1.673, 18.203], [-2.016, 3.096, 19.336], [1.997, 3.096, 19.336], [-0.014, 0.313, 20.607], [-0.014, 5.989, 20.607], [-2.022, 7.413, 21.739], [1.991, 7.413, 21.739], [-0.015, 8.764, 22.893], [-0.015, 3.089, 22.893]]}, "structure_relaxed_in_r2scan": {"lattice_angstrom": [[4.013, 5.676, 0.0], [-4.013, 5.676, 0.0], [-0.012, -3.643, 39.925]], "species": ["Te", "Te", "Pt", "Pt", "Te", "Te", "Ge", "Ge", "Ge", "Ge", "Ge", "Ge", "Ge", "Ge", "Ge", "Ge", "Ge", "Ge", "Ge", "Ge", "Ge", "Ge", "Ge", "Ge", "Ge", "Ge", "Ge", "Ge", "Ge", "Ge", "Ge", "Ge", "Ge", "Ge", "Ge", "Ge", "Ge", "Ge", "Ge", "Ge", "Ge", "Ge", "Ge", "Ge", "Ge", "Ge", "Ge", "Ge", "Ge", "Ge", "Ge", "Ge", "Ge", "Ge", "Ge", "Ge", "Ge", "Ge", "Te", "Te", "Pt", "Pt", "Te", "Te", "Te", "Te", "Pt", "Pt", "Te", "Te", "Te", "Te", "Pt", "Pt", "Te", "Te"], "cartesian_positions_angstrom": [[-2.003, 4.039, -15.781], [2.01, 4.039, -15.781], [0.004, 5.402, -14.557], [0.004, 11.078, -14.557], [-2.003, 7.018, -13.917], [2.01, 7.018, -13.917], [0.003, 9.997, -12.273], [0.003, 4.322, -12.273], [2.009, 2.942, -11.83], [-2.004, 2.942, -11.831], [0.002, -0.019, -10.138], [0.002, 5.657, -10.138], [-2.005, 7.071, -9.95], [2.009, 7.071, -9.95], [0.001, 9.951, -8.07], [0.001, 4.275, -8.07], [-2.006, 2.847, -7.997], [2.008, 2.847, -7.997], [-2.007, 7.095, -6.02], [2.007, 7.095, -6.02], [-4.013, 5.676, -6.02], [0.0, 5.676, -6.02], [0.0, 9.932, -4.013], [0.0, 4.257, -4.013], [-2.007, 8.514, -4.013], [-2.007, 2.838, -4.013], [-2.007, 7.095, -2.007], [2.007, 7.095, -2.007], [-4.013, 5.676, -2.007], [0.0, 5.676, -2.007], [0.0, 9.932, 0.0], [0.0, 4.257, 0.0], [-2.007, 8.514, 0.0], [-2.007, 2.838, 0.0], [-2.007, 7.095, 2.007], [2.007, 7.095, 2.007], [-4.013, 5.676, 2.007], [0.0, 5.676, 2.007], [0.0, 9.932, 4.013], [0.0, 4.257, 4.013], [-2.007, 8.514, 4.013], [-2.007, 2.838, 4.013], [-2.007, 7.095, 6.02], [2.007, 7.095, 6.02], [-4.013, 5.676, 6.02], [0.0, 5.676, 6.02], [-0.001, 4.248, 7.997], [-0.001, 9.923, 7.997], [-2.008, 8.496, 8.069], [2.005, 8.496, 8.069], [-0.001, 11.376, 9.949], [-0.001, 5.701, 9.949], [2.006, 7.115, 10.139], [-2.007, 7.115, 10.139], [-0.001, 9.828, 11.829], [-0.001, 4.152, 11.829], [-2.008, 8.448, 12.275], [2.006, 8.448, 12.275], [-0.003, 5.745, 13.92], [4.01, 5.745, 13.92], [-2.01, 7.36, 14.557], [2.003, 7.36, 14.557], [-0.004, 3.042, 15.786], [-0.004, 8.717, 15.786], [-2.012, 6.015, 17.065], [2.001, 6.015, 17.065], [-0.006, 7.376, 18.198], [-0.006, 1.7, 18.198], [-2.013, 3.092, 19.329], [2.001, 3.092, 19.329], [-0.009, 0.337, 20.599], [-0.009, 6.012, 20.599], [-2.016, 7.404, 21.729], [1.998, 7.404, 21.729], [-0.009, 8.767, 22.86], [-0.009, 3.091, 22.86]]}}, {"contact_face": "(10-10)", "contact_strains_percent": [3.0, -0.8], "area_angstrom2": 68.3, "formula": "Ge78Pt13Te21", "electron_barrier_eV": 0.6, "hole_barrier_eV": 0.06, "interface_energy_J_per_m2": 0.68, "rough_electron_barriers_at_the_semiconductors_upper_and_lower_faces_from_the_field_in_its_middle_eV": [0.7, 0.5], "k_mesh": [4, 4, 1], "largest_force_eV_per_angstrom": 0.09, "relaxation_settled": true, "thickest_mixed_layer_angstrom": 1.1, "contact_atoms": 34, "contact_atoms_over_3.6_angstrom_from_the_semiconductors": 19, "structure_from_the_learned_potential": {"lattice_angstrom": [[4.013, 5.676, 0.0], [-8.027, 5.676, 0.0], [-2.382, 2.931, 39.087]], "species": ["Te", "Te", "Te", "Pt", "Pt", "Pt", "Te", "Te", "Ge", "Ge", "Ge", "Te", "Ge", "Ge", "Ge", "Ge", "Ge", "Ge", "Ge", "Ge", "Ge", "Ge", "Ge", "Ge", "Ge", "Ge", "Ge", "Ge", "Ge", "Ge", "Ge", "Ge", "Ge", "Ge", "Ge", "Ge", "Ge", "Ge", "Ge", "Ge", "Ge", "Ge", "Ge", "Ge", "Ge", "Ge", "Ge", "Ge", "Ge", "Ge", "Ge", "Ge", "Ge", "Ge", "Ge", "Ge", "Ge", "Ge", "Ge", "Ge", "Ge", "Ge", "Ge", "Ge", "Ge", "Ge", "Ge", "Ge", "Ge", "Ge", "Ge", "Ge", "Ge", "Ge", "Ge", "Ge", "Ge", "Ge", "Ge", "Ge", "Ge", "Ge", "Ge", "Ge", "Ge", "Pt", "Ge", "Pt", "Ge", "Pt", "Pt", "Te", "Te", "Te", "Te", "Te", "Te", "Pt", "Pt", "Pt", "Te", "Te", "Te", "Te", "Te", "Te", "Pt", "Pt", "Pt", "Te", "Te", "Te"], "cartesian_positions_angstrom": [[-5.543, 6.527, -15.989], [1.245, 4.674, -15.876], [0.111, 8.395, -15.7], [-4.837, 8.83, -14.804], [-3.576, 5.075, -14.633], [2.027, 7.007, -14.544], [-2.664, 7.45, -14.011], [-3.942, 11.224, -13.812], [-2.166, 2.543, -12.406], [-5.922, 8.424, -12.447], [-3.984, 4.258, -12.352], [-0.096, 4.352, -12.315], [-2.038, 8.657, -11.782], [-4.15, 9.914, -11.579], [-3.996, 5.609, -10.213], [-5.976, 7.119, -10.214], [-2.017, 1.474, -10.123], [-2.005, 7.036, -9.981], [0.031, 5.661, -9.98], [0.002, 0.148, -9.826], [-5.987, 8.47, -8.1], [-4.03, 4.297, -8.088], [-2.049, 2.839, -8.065], [-1.998, 8.507, -8.012], [0.011, 4.196, -8.012], [-4.008, 9.927, -7.969], [-2.007, 7.095, -6.02], [-6.02, 7.095, -6.02], [2.007, 7.095, -6.02], [-4.013, 5.676, -6.02], [-8.027, 5.676, -6.02], [0.0, 5.676, -6.02], [-4.013, 4.257, -4.013], [-4.013, 9.932, -4.013], [0.0, 4.257, -4.013], [-2.007, 8.514, -4.013], [-6.02, 8.514, -4.013], [-2.007, 2.838, -4.013], [-2.007, 7.095, -2.007], [-6.02, 7.095, -2.007], [2.007, 7.095, -2.007], [-4.013, 5.676, -2.007], [-8.027, 5.676, -2.007], [0.0, 5.676, -2.007], [-4.013, 4.257, 0.0], [-4.013, 9.932, 0.0], [0.0, 4.257, 0.0], [-2.007, 8.514, 0.0], [-6.02, 8.514, 0.0], [-2.007, 2.838, 0.0], [-2.007, 7.095, 2.007], [-6.02, 7.095, 2.007], [2.007, 7.095, 2.007], [-4.013, 5.676, 2.007], [-8.027, 5.676, 2.007], [0.0, 5.676, 2.007], [-4.013, 4.257, 4.013], [-4.013, 9.932, 4.013], [0.0, 4.257, 4.013], [-2.007, 8.514, 4.013], [-6.02, 8.514, 4.013], [-2.007, 2.838, 4.013], [-2.007, 7.095, 6.02], [-6.02, 7.095, 6.02], [2.007, 7.095, 6.02], [-4.013, 5.676, 6.02], [-8.027, 5.676, 6.02], [0.0, 5.676, 6.02], [-3.957, 4.226, 7.951], [-1.992, 8.574, 7.987], [1.98, 2.862, 8.031], [-0.029, 4.256, 8.052], [-1.983, 2.754, 8.092], [-4.028, 9.977, 8.12], [-4.001, 5.858, 9.729], [-1.93, 7.175, 9.984], [-6.11, 7.068, 9.983], [-0.02, 5.59, 10.135], [2.005, 7.006, 10.161], [-4.022, 11.185, 10.34], [-3.953, 4.593, 11.755], [-1.843, 8.753, 11.97], [-2.26, 2.874, 12.082], [-5.492, 8.041, 12.158], [-0.306, 4.4, 12.361], [-3.912, 9.945, 12.506], [-1.556, 6.423, 13.156], [-4.073, 6.338, 13.475], [-6.491, 5.895, 13.65], [1.614, 3.969, 13.803], [0.144, 7.956, 13.947], [2.026, 6.385, 14.929], [-4.24, 8.562, 15.058], [-3.032, 4.574, 15.202], [0.24, 3.691, 16.136], [-1.18, 7.54, 16.269], [-6.641, 5.672, 16.374], [-4.544, 4.241, 17.401], [-5.812, 8.009, 17.354], [0.812, 6.068, 17.332], [-2.554, 2.764, 18.52], [-3.858, 6.584, 18.558], [2.801, 4.672, 18.529], [-0.501, 5.639, 19.689], [-1.819, 9.46, 19.748], [0.869, 1.844, 19.727], [-5.154, 6.116, 20.929], [1.485, 4.205, 20.844], [0.166, 8.014, 20.863], [-3.16, 4.694, 22.074], [-4.608, 8.437, 22.116], [2.142, 6.571, 21.935]]}, "structure_relaxed_in_r2scan": {"lattice_angstrom": [[4.013, 5.676, 0.0], [-8.027, 5.676, 0.0], [-2.371, 2.988, 39.05]], "species": ["Te", "Te", "Te", "Pt", "Pt", "Pt", "Te", "Te", "Ge", "Ge", "Ge", "Te", "Ge", "Ge", "Ge", "Ge", "Ge", "Ge", "Ge", "Ge", "Ge", "Ge", "Ge", "Ge", "Ge", "Ge", "Ge", "Ge", "Ge", "Ge", "Ge", "Ge", "Ge", "Ge", "Ge", "Ge", "Ge", "Ge", "Ge", "Ge", "Ge", "Ge", "Ge", "Ge", "Ge", "Ge", "Ge", "Ge", "Ge", "Ge", "Ge", "Ge", "Ge", "Ge", "Ge", "Ge", "Ge", "Ge", "Ge", "Ge", "Ge", "Ge", "Ge", "Ge", "Ge", "Ge", "Ge", "Ge", "Ge", "Ge", "Ge", "Ge", "Ge", "Ge", "Ge", "Ge", "Ge", "Ge", "Ge", "Ge", "Ge", "Ge", "Ge", "Ge", "Ge", "Pt", "Ge", "Pt", "Ge", "Pt", "Pt", "Te", "Te", "Te", "Te", "Te", "Te", "Pt", "Pt", "Pt", "Te", "Te", "Te", "Te", "Te", "Te", "Pt", "Pt", "Pt", "Te", "Te", "Te"], "cartesian_positions_angstrom": [[-5.567, 6.501, -15.929], [1.22, 4.676, -15.842], [0.141, 8.393, -15.676], [-4.866, 8.807, -14.792], [-3.54, 5.074, -14.606], [1.967, 6.947, -14.486], [-2.679, 7.454, -14.0], [-3.983, 11.197, -13.821], [-2.163, 2.542, -12.386], [-5.91, 8.466, -12.383], [-3.973, 4.264, -12.328], [-0.09, 4.378, -12.299], [-2.033, 8.654, -11.769], [-4.12, 9.923, -11.562], [-4.007, 5.603, -10.191], [-5.975, 7.114, -10.192], [-2.007, 1.489, -10.107], [-2.016, 7.029, -9.964], [0.038, 5.681, -9.959], [0.007, 0.153, -9.804], [-5.988, 8.487, -8.096], [-4.028, 4.295, -8.075], [-2.046, 2.848, -8.052], [-1.992, 8.505, -8.005], [0.009, 4.203, -8.011], [-3.998, 9.926, -7.961], [-2.007, 7.095, -6.02], [-6.02, 7.095, -6.02], [2.007, 7.095, -6.02], [-4.013, 5.676, -6.02], [-8.027, 5.676, -6.02], [0.0, 5.676, -6.02], [-4.013, 4.257, -4.013], [-4.013, 9.932, -4.013], [0.0, 4.257, -4.013], [-2.007, 8.514, -4.013], [-6.02, 8.514, -4.013], [-2.007, 2.838, -4.013], [-2.007, 7.095, -2.007], [-6.02, 7.095, -2.007], [2.007, 7.095, -2.007], [-4.013, 5.676, -2.007], [-8.027, 5.676, -2.007], [0.0, 5.676, -2.007], [-4.013, 4.257, 0.0], [-4.013, 9.932, 0.0], [0.0, 4.257, 0.0], [-2.007, 8.514, 0.0], [-6.02, 8.514, 0.0], [-2.007, 2.838, 0.0], [-2.007, 7.095, 2.007], [-6.02, 7.095, 2.007], [2.007, 7.095, 2.007], [-4.013, 5.676, 2.007], [-8.027, 5.676, 2.007], [0.0, 5.676, 2.007], [-4.013, 4.257, 4.013], [-4.013, 9.932, 4.013], [0.0, 4.257, 4.013], [-2.007, 8.514, 4.013], [-6.02, 8.514, 4.013], [-2.007, 2.838, 4.013], [-2.007, 7.095, 6.02], [-6.02, 7.095, 6.02], [2.007, 7.095, 6.02], [-4.013, 5.676, 6.02], [-8.027, 5.676, 6.02], [0.0, 5.676, 6.02], [-3.961, 4.223, 7.949], [-2.0, 8.583, 7.967], [1.981, 2.869, 8.01], [-0.029, 4.252, 8.043], [-1.987, 2.757, 8.083], [-4.033, 9.972, 8.111], [-4.008, 5.848, 9.732], [-1.95, 7.177, 9.945], [-6.105, 7.067, 9.963], [-0.038, 5.585, 10.115], [1.985, 7.0, 10.159], [-4.023, 11.196, 10.312], [-3.974, 4.6, 11.768], [-1.893, 8.72, 11.945], [-2.274, 2.877, 12.072], [-5.49, 8.063, 12.118], [-0.322, 4.395, 12.349], [-3.925, 9.977, 12.493], [-1.507, 6.48, 13.138], [-4.07, 6.379, 13.471], [-6.46, 5.892, 13.639], [1.594, 3.923, 13.787], [0.224, 7.976, 14.01], [2.051, 6.336, 14.892], [-4.248, 8.567, 15.072], [-3.019, 4.589, 15.197], [0.237, 3.686, 16.121], [-1.171, 7.578, 16.273], [-6.616, 5.658, 16.411], [-4.525, 4.254, 17.42], [-5.819, 8.008, 17.382], [0.811, 6.058, 17.306], [-2.565, 2.736, 18.485], [-3.849, 6.593, 18.564], [2.769, 4.663, 18.518], [-0.523, 5.659, 19.69], [-1.792, 9.496, 19.762], [0.887, 1.855, 19.721], [-5.123, 6.143, 20.906], [1.44, 4.212, 20.84], [0.169, 8.02, 20.854], [-3.098, 4.699, 22.002], [-4.604, 8.474, 22.086], [2.098, 6.548, 21.937]]}}], "notes_on_the_results": {"notes": ["at hole barriers under 0.02 eV the Fermi level is inside r²SCAN's own valence band, whose holes may hold the barrier up", "the search could add or remove atoms at the chemical potentials given, as if from a reservoir, and the interface energy includes what that gained; had the two crystals been their only source, with pure elements left over, the same cells would give 0.66 J/m², or less if those elements reacted in turn"]}, "run_times": ["structure search with the learned potential PET-MAD, 2 runs (76 to 112 atoms): 265 to 344 s each on 16 vCPUs (Intel Xeon).", "r²SCAN relaxation in our DFT code, 2 runs (76 to 112 atoms): 80 to 156 s each on 16 vCPUs (AMD EPYC).", "r²SCAN single point in our DFT code (76 atoms): 209 s on 16 vCPUs (AMD EPYC).", "r²SCAN single point in our DFT code (112 atoms): 535 s on 16 vCPUs (AMD EPYC)."]}